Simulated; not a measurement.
{"formula": "Hf3Fe2Cu", "space_group": "P4/mmm", "property": "magnetic ground state among collinear orders", "method": {"name": "r²SCAN", "program": "dft", "known_error": "On metals of V to Ni other than oxides and halides in our tests, it told rightly whether a magnet has a net moment or is an antiferromagnet in 82 of 96, made strong magnets' net moments 14% too large on average, and gave moments to 13 of 22 that have no magnetic order. Its competing phases and elements may have used any of our builds. Put on one zero, their energies agreed within 0.13 meV per atom in nine of ten, but about one magnetic run in fifty ended in another state."}, "notes": ["The moments are spins alone, and a site's is that within a sphere whose radius is about 0.4 of its atom's shortest bond.", "A label such as Hf1 counts that element's sites, in the structure's order.", "The values with spin–orbit coupling rest on a further run, with no atom moved and the spins started along c. All the others leave it out.", "r²SCAN puts the magnetic metals Cr, Fe and Co too low in energy beside many of their compounds, so one that has been made can seem unstable, most of all where that element is among its competing phases.", "Plain r²SCAN's moments in the antiferromagnetic metals that we tested were about right where the measured ones are large, but 1 to 2 μB too high where those are about 2 μB or less. Plain r²SCAN also gives moments, small or large, to many metals that have no magnetic order."], "caution": "Some of these results are doubtful; see the notes after them.", "structure": {"cell": {"a": 3.168, "c": 9.607}, "sites": [["Hf", "1a", 0, 0, 0], ["Hf", "2g", 0, 0, 0.3233], ["Fe", "2h", 0.5, 0.5, 0.1678], ["Cu", "1d", 0.5, 0.5, 0.5]], "relaxed_in": "r²SCAN", "starting_structure": "a calculated one from the Alexandria database"}, "values": {"magnetic_order": "antiferromagnetic", "kind_of_order_is_decided_in_this_method": false, "net_moment_μB_per_formula_unit": 0.0, "site_moments_μB": {"Hf1": [0.36, -0.36], "Hf2": [0.21, -0.21], "Fe": [1.36, -1.36]}, "with_spin_orbit": {"sizes_of_spin_moments_μB": {"Hf": {"from": 0.22, "to": 0.36}, "Fe": 1.41}}, "without_it_on_the_same_k_points": {"sizes_of_spin_moments_μB": {"Hf": {"from": 0.22, "to": 0.37}, "Fe": 1.4}}, "list_of_orders": [{"order": "the ground state's order (spins opposed in none of the Fe–Fe pairs at 3.18 Å, none at 3.22 Å and 1/5 at 6.35 Å)", "energy_meV_per_magnetic_atom": -4.4}, {"order": "spins opposed in none of the Fe–Fe pairs at 3.18 Å, all at 3.22 Å and none at 6.35 Å", "energy_meV_per_magnetic_atom": -1.8}, {"order": "parallel spins", "energy_meV_per_magnetic_atom": 0}, {"order": "spins opposed in none of the Fe–Fe pairs at 3.18 Å, all at 3.22 Å and 1/5 at 6.35 Å", "energy_meV_per_magnetic_atom": 8.9}, {"order": "spins opposed in all of the Fe–Fe pairs at 3.18 Å, none at 3.22 Å and none at 6.35 Å (0.8 μB on Fe)", "energy_meV_per_magnetic_atom": 87}]}, "ground_state": {"method": "r²SCAN", "program": "dft", "energy_above_hull_meV_per_atom": 73}, "notes_on_the_results": {"notes": ["By their coarse meshes of k-points, the list's energies can be several meV off.", "The magnetic order is undecided, since the lowest states are too close to rank with confidence. One of them has a net moment of 1.0 μB per formula unit, and the values are for another. Spins are parallel out to 6.34 Å, and opposed in all of the Fe–Fe pairs at 6.38 Å and in none at 7.08 Å. The spins form (001) layers 3.2 to 6.4 Å apart, two up and two down.", "This is the lowest state found from 20 collinear starts. The list's distances and energies, per Fe, are from rougher runs with fewer k-points, on the structure relaxed from parallel spins. With the two compared states relaxed and with the full k-points, this state lies 4.0 meV per Fe below parallel spins. The list leaves out further states, from +31 up."]}}